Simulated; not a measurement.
{"material": "amorphous BeO on 4H-SiC", "family": "amorphous insulators on GaN and silicon carbide", "design": {"channel": "4H-SiC", "host": "Be", "guest": "Be", "share": 0.4, "nitrogen": 0}, "what": "one periodic stack of amorphous BeO and 4H-SiC(0001), with two interfaces", "formula": "Be71C120H24O83Si120", "method": "Quenched from the melt with the learned potential PET-MAD, and partly relaxed in r²SCAN with the channel's inner planes held. The barriers use this stack's line-up, HSE06 edges for the channel, and dielectric-dependent PBE0 edges for the vibrating glass. The channel is two mirrored halves, whose backs are capped with hydrogen and face each other across a gap.", "check_against_measurements": {"summary": "Barriers for holes were compared with 18 photoemission values from three groups, mostly of simple oxides on GaN. A change of insulator within one group's values was 0.63 eV off, against 1.03 eV for predicting no change, but among the metal oxides alone it was hardly better than predicting no change. Barriers for electrons failed the same check (1.6 eV off, no better than no change), and oxynitrides, the interface's own dipole and the other properties are unchecked.", "properties": {"barrier for holes": {"bar": "missed, with an error in a change of 0.63 eV, where 0.5 was allowed and predicting no change gives 1.03", "least_change_taken_as_resolved": "0.65 eV"}}, "failed": {"barrier for electrons": "an error in a change of 1.63 eV, against a bar of 0.50 and 1.60 for predicting no change"}}, "known_limit": "Against 12 measured cases on GaN and SiC, ten of this method's conduction edges were within about 0.8 eV, as often high as low. MgO's was about 3 eV too low, and that of an oxide of Al and Ti 1.5 eV too high. So a change in the barrier for electrons between insulators was no better than predicting none.", "caveats": ["By our own rule, a cell is partly crystallised if its cations' strongest Bragg peak is over half a perfect crystal's. Glassy ones have 0.15 to 0.4 of it, and some lie between.", "The hybrid's gaps of these glasses can miss those of real films by about 2 eV either way. Silica's is 9.9 eV against a measured 8.9 (Afanas'ev and Stesmans, 2000), and MgO's barriers on GaN are 2.3 eV for holes and 0.1 for electrons, against a measured 1.2 and 2.8 (Supardan and colleagues, 2019)."], "quench_ps": 14.7, "partly_crystallised": false, "strongest_bragg_peak_of_the_cations": 0.237, "barriers_ev": {"electrons": 2.173, "holes": 3.024}, "r2scan_gap_at_one_k_point_ev": 2.159, "largest_force_left_ev_angstrom": 0.073, "structure_from_learned_potential": {"lattice_angstrom": [[9.228, 5.328, 0.0], [-9.228, 5.328, 0.0], [0.0, 0.0, 43.316]], "sites_fractional": [["Si", 0.0052, 0.5079, 0.6316], ["Si", 0.1712, 0.8453, 0.6314], ["Si", 0.0049, 0.008, 0.6321], ["Si", 0.1717, 0.3451, 0.6304], ["Si", 0.3398, 0.6713, 0.6313], ["Si", 0.3395, 0.1733, 0.6309], ["Si", 0.4977, 0.501, 0.6325], ["Si", 0.669, 0.8423, 0.6343], ["Si", 0.4951, 0.9986, 0.6331], ["Si", 0.6657, 0.3397, 0.634], ["Si", 0.8429, 0.6772, 0.6326], ["Si", 0.8412, 0.177, 0.6319], ["C", 0.1716, 0.6753, 0.6188], ["C", 0.3364, 0.0061, 0.6166], ["C", 0.1711, 0.1749, 0.6184], ["C", 0.3382, 0.5068, 0.6162], ["C", 0.5037, 0.839, 0.6177], ["C", 0.5041, 0.3398, 0.6171], ["C", 0.6699, 0.672, 0.6207], ["C", 0.8367, 0.0066, 0.6187], ["C", 0.6665, 0.1701, 0.6207], ["C", 0.8355, 0.5051, 0.6193], ["C", 0.0038, 0.8408, 0.6168], ["C", 0.0037, 0.342, 0.6163], ["Si", 0.1675, 0.6681, 0.5745], ["Si", 0.3338, 0.0007, 0.5738], ["Si", 0.1672, 0.1678, 0.5744], ["Si", 0.3343, 0.5011, 0.5736], ["Si", 0.5009, 0.8345, 0.5744], ["Si", 0.5009, 0.3345, 0.5741], ["Si", 0.6671, 0.6677, 0.5754], ["Si", 0.8336, 0.0008, 0.5748], ["Si", 0.6661, 0.1671, 0.5754], ["Si", 0.8332, 0.5005, 0.5748], ["Si", 0.0004, 0.8344, 0.5739], ["Si", 0.0005, 0.3347, 0.5737], ["C", 0.1667, 0.5, 0.5601], ["C", 0.3333, 0.8333, 0.5601], ["C", 0.1667, 1.0, 0.5601], ["C", 0.3333, 0.3333, 0.5601], ["C", 0.5, 0.6667, 0.5601], ["C", 0.5, 0.1667, 0.5601], ["C", 0.6667, 0.5, 0.5601], ["C", 0.8333, 0.8333, 0.5601], ["C", 0.6667, 1.0, 0.5601], ["C", 0.8333, 0.3333, 0.5601], ["C", 0.0, 0.6667, 0.5601], ["C", 0.0, 0.1667, 0.5601], ["Si", 0.1667, 0.5, 0.5164], ["Si", 0.3333, 0.8333, 0.5164], ["Si", 0.1667, 1.0, 0.5164], ["Si", 0.3333, 0.3333, 0.5164], ["Si", 0.5, 0.6667, 0.5164], ["Si", 0.5, 0.1667, 0.5164], ["Si", 0.6667, 0.5, 0.5164], ["Si", 0.8333, 0.8333, 0.5164], ["Si", 0.6667, 1.0, 0.5164], ["Si", 0.8333, 0.3333, 0.5164], ["Si", 0.0, 0.6667, 0.5164], ["Si", 0.0, 0.1667, 0.5164], ["C", 0.1667, 0.6667, 0.5018], ["C", 0.3333, 0.0, 0.5018], ["C", 0.1667, 0.1667, 0.5018], ["C", 0.3333, 0.5, 0.5018], ["C", 0.5, 0.8333, 0.5018], ["C", 0.5, 0.3333, 0.5018], ["C", 0.6667, 0.6667, 0.5018], ["C", 0.8333, 0.0, 0.5018], ["C", 0.6667, 0.1667, 0.5018], ["C", 0.8333, 0.5, 0.5018], ["C", 0.0, 0.8333, 0.5018], ["C", 0.0, 0.3333, 0.5018], ["Si", 0.1667, 0.6667, 0.4583], ["Si", 0.3333, 0.0, 0.4583], ["Si", 0.1667, 0.1667, 0.4583], ["Si", 0.3333, 0.5, 0.4583], ["Si", 0.5, 0.8333, 0.4583], ["Si", 0.5, 0.3333, 0.4583], ["Si", 0.6667, 0.6667, 0.4583], ["Si", 0.8333, 0.0, 0.4583], ["Si", 0.6667, 0.1667, 0.4583], ["Si", 0.8333, 0.5, 0.4583], ["Si", 0.0, 0.8333, 0.4583], ["Si", 0.0, 0.3333, 0.4583], ["C", 1.0, 0.5, 0.4439], ["C", 0.1667, 0.8333, 0.4439], ["C", 0.0, 0.0, 0.4439], ["C", 0.1667, 0.3333, 0.4439], ["C", 0.3333, 0.6667, 0.4439], ["C", 0.3333, 0.1667, 0.4439], ["C", 0.5, 0.5, 0.4439], ["C", 0.6667, 0.8333, 0.4439], ["C", 0.5, 1.0, 0.4439], ["C", 0.6667, 0.3333, 0.4439], ["C", 0.8333, 0.6667, 0.4439], ["C", 0.8333, 0.1667, 0.4439], ["Si", 1.0, 0.5, 0.4001], ["Si", 0.1667, 0.8333, 0.4001], ["Si", 0.0, 0.0, 0.4001], ["Si", 0.1667, 0.3333, 0.4001], ["Si", 0.3333, 0.6667, 0.4001], ["Si", 0.3333, 0.1667, 0.4001], ["Si", 0.5, 0.5, 0.4001], ["Si", 0.6667, 0.8333, 0.4001], ["Si", 0.5, 1.0, 0.4001], ["Si", 0.6667, 0.3333, 0.4001], ["Si", 0.8333, 0.6667, 0.4001], ["Si", 0.8333, 0.1667, 0.4001], ["C", 0.1667, 0.6667, 0.3856], ["C", 0.3333, 0.0, 0.3856], ["C", 0.1667, 0.1667, 0.3856], ["C", 0.3333, 0.5, 0.3856], ["C", 0.5, 0.8333, 0.3856], ["C", 0.5, 0.3333, 0.3856], ["C", 0.6667, 0.6667, 0.3856], ["C", 0.8333, 0.0, 0.3856], ["C", 0.6667, 0.1667, 0.3856], ["C", 0.8333, 0.5, 0.3856], ["C", 0.0, 0.8333, 0.3856], ["C", 0.0, 0.3333, 0.3856], ["H", 0.1667, 0.6667, 0.3609], ["H", 0.3333, 0.0, 0.3609], ["H", 0.1667, 0.1667, 0.3609], ["H", 0.3333, 0.5, 0.3609], ["H", 0.5, 0.8333, 0.3609], ["H", 0.5, 0.3333, 0.3609], ["H", 0.6667, 0.6667, 0.3609], ["H", 0.8333, 0.0, 0.3609], ["H", 0.6667, 0.1667, 0.3609], ["H", 0.8333, 0.5, 0.3609], ["H", 0.0, 0.8333, 0.3609], ["H", 0.0, 0.3333, 0.3609], ["Si", 0.0009, 0.5026, 0.9996], ["Si", 0.1653, 0.8376, 0.0003], ["Si", 0.9987, 0.0072, 0.9986], ["Si", 0.1673, 0.3324, 0.0023], ["Si", 0.3312, 0.6624, 0.0003], ["Si", 0.3371, 0.165, 0.9993], ["Si", 0.4978, 0.4936, 0.0004], ["Si", 0.6629, 0.8369, 0.9988], ["Si", 0.4912, 0.992, 0.9997], ["Si", 0.6638, 0.3315, 0.9992], ["Si", 0.8385, 0.6716, 0.9975], ["Si", 0.8252, 0.1659, 0.9991], ["C", 0.1672, 0.6695, 0.0143], ["C", 0.3319, 0.9994, 0.0151], ["C", 0.169, 0.1659, 0.0144], ["C", 0.3333, 0.4988, 0.0154], ["C", 0.4967, 0.8302, 0.015], ["C", 0.5002, 0.3313, 0.0152], ["C", 0.666, 0.6674, 0.0115], ["C", 0.8302, 0.0013, 0.0138], ["C", 0.6602, 0.1634, 0.0139], ["C", 0.8315, 0.5004, 0.0133], ["C", 0.9991, 0.8385, 0.0141], ["C", 0.9969, 0.3313, 0.0137], ["Si", 0.167, 0.6676, 0.0579], ["Si", 0.3331, 0.0, 0.0583], ["Si", 0.1672, 0.1658, 0.058], ["Si", 0.3336, 0.5001, 0.0586], ["Si", 0.4995, 0.8329, 0.0582], ["Si", 0.5, 0.3327, 0.0583], ["Si", 0.667, 0.6671, 0.057], ["Si", 0.8327, 0.0001, 0.0577], ["Si", 0.6654, 0.166, 0.0578], ["Si", 0.8328, 0.5003, 0.0573], ["Si", 0.9997, 0.8345, 0.0577], ["Si", 0.9988, 0.3326, 0.0578], ["C", 0.1667, 0.5, 0.0725], ["C", 0.3333, 0.8333, 0.0725], ["C", 0.1667, 1.0, 0.0725], ["C", 0.3333, 0.3333, 0.0725], ["C", 0.5, 0.6667, 0.0725], ["C", 0.5, 0.1667, 0.0725], ["C", 0.6667, 0.5, 0.0725], ["C", 0.8333, 0.8333, 0.0725], ["C", 0.6667, 1.0, 0.0725], ["C", 0.8333, 0.3333, 0.0725], ["C", 0.0, 0.6667, 0.0725], ["C", 0.0, 0.1667, 0.0725], ["Si", 0.1667, 0.5, 0.1163], ["Si", 0.3333, 0.8333, 0.1163], ["Si", 0.1667, 1.0, 0.1163], ["Si", 0.3333, 0.3333, 0.1163], ["Si", 0.5, 0.6667, 0.1163], ["Si", 0.5, 0.1667, 0.1163], ["Si", 0.6667, 0.5, 0.1163], ["Si", 0.8333, 0.8333, 0.1163], ["Si", 0.6667, 1.0, 0.1163], ["Si", 0.8333, 0.3333, 0.1163], ["Si", 0.0, 0.6667, 0.1163], ["Si", 0.0, 0.1667, 0.1163], ["C", 0.1667, 0.6667, 0.1308], ["C", 0.3333, 0.0, 0.1308], ["C", 0.1667, 0.1667, 0.1308], ["C", 0.3333, 0.5, 0.1308], ["C", 0.5, 0.8333, 0.1308], ["C", 0.5, 0.3333, 0.1308], ["C", 0.6667, 0.6667, 0.1308], ["C", 0.8333, 0.0, 0.1308], ["C", 0.6667, 0.1667, 0.1308], ["C", 0.8333, 0.5, 0.1308], ["C", 0.0, 0.8333, 0.1308], ["C", 0.0, 0.3333, 0.1308], ["Si", 0.1667, 0.6667, 0.1744], ["Si", 0.3333, 0.0, 0.1744], ["Si", 0.1667, 0.1667, 0.1744], ["Si", 0.3333, 0.5, 0.1744], ["Si", 0.5, 0.8333, 0.1744], ["Si", 0.5, 0.3333, 0.1744], ["Si", 0.6667, 0.6667, 0.1744], ["Si", 0.8333, 0.0, 0.1744], ["Si", 0.6667, 0.1667, 0.1744], ["Si", 0.8333, 0.5, 0.1744], ["Si", 0.0, 0.8333, 0.1744], ["Si", 0.0, 0.3333, 0.1744], ["C", 1.0, 0.5, 0.1888], ["C", 0.1667, 0.8333, 0.1888], ["C", 0.0, 0.0, 0.1888], ["C", 0.1667, 0.3333, 0.1888], ["C", 0.3333, 0.6667, 0.1888], ["C", 0.3333, 0.1667, 0.1888], ["C", 0.5, 0.5, 0.1888], ["C", 0.6667, 0.8333, 0.1888], ["C", 0.5, 1.0, 0.1888], ["C", 0.6667, 0.3333, 0.1888], ["C", 0.8333, 0.6667, 0.1888], ["C", 0.8333, 0.1667, 0.1888], ["Si", 1.0, 0.5, 0.2325], ["Si", 0.1667, 0.8333, 0.2325], ["Si", 0.0, 0.0, 0.2325], ["Si", 0.1667, 0.3333, 0.2325], ["Si", 0.3333, 0.6667, 0.2325], ["Si", 0.3333, 0.1667, 0.2325], ["Si", 0.5, 0.5, 0.2325], ["Si", 0.6667, 0.8333, 0.2325], ["Si", 0.5, 1.0, 0.2325], ["Si", 0.6667, 0.3333, 0.2325], ["Si", 0.8333, 0.6667, 0.2325], ["Si", 0.8333, 0.1667, 0.2325], ["C", 0.1667, 0.6667, 0.2471], ["C", 0.3333, 0.0, 0.2471], ["C", 0.1667, 0.1667, 0.2471], ["C", 0.3333, 0.5, 0.2471], ["C", 0.5, 0.8333, 0.2471], ["C", 0.5, 0.3333, 0.2471], ["C", 0.6667, 0.6667, 0.2471], ["C", 0.8333, 0.0, 0.2471], ["C", 0.6667, 0.1667, 0.2471], ["C", 0.8333, 0.5, 0.2471], ["C", 0.0, 0.8333, 0.2471], ["C", 0.0, 0.3333, 0.2471], ["H", 0.1667, 0.6667, 0.2718], ["H", 0.3333, 0.0, 0.2718], ["H", 0.1667, 0.1667, 0.2718], ["H", 0.3333, 0.5, 0.2718], ["H", 0.5, 0.8333, 0.2718], ["H", 0.5, 0.3333, 0.2718], ["H", 0.6667, 0.6667, 0.2718], ["H", 0.8333, 0.0, 0.2718], ["H", 0.6667, 0.1667, 0.2718], ["H", 0.8333, 0.5, 0.2718], ["H", 0.0, 0.8333, 0.2718], ["H", 0.0, 0.3333, 0.2718], ["Be", 0.9309, 0.7002, 0.8849], ["Be", 0.4822, 0.8205, 0.9479], ["O", 0.0086, 0.3237, 0.7163], ["O", 0.3346, 0.567, 0.8188], ["O", 0.8687, 0.6938, 0.9608], ["O", 0.7896, 0.6665, 0.8682], ["O", 0.7491, 0.7415, 0.7164], ["Be", 0.7607, 0.0098, 0.9437], ["O", 0.4713, 0.3238, 0.7208], ["Be", 0.4216, 0.8157, 0.6875], ["Be", 0.0313, 0.3663, 0.6812], ["O", 0.6206, 0.1637, 0.9075], ["Be", 0.5665, 0.9051, 0.8362], ["O", 0.03, 0.8012, 0.9096], ["O", 0.299, 0.4913, 0.7194], ["Be", 0.1733, 0.9245, 0.8958], ["Be", 0.4597, 0.0622, 0.8886], ["O", 0.8372, 0.5239, 0.7123], ["O", 0.0601, 0.2299, 0.9129], ["Be", 0.1085, 0.489, 0.7785], ["Be", 0.7908, 0.143, 0.7993], ["Be", 0.2468, 0.7334, 0.7421], ["O", 0.9591, 0.0767, 0.8629], ["O", 0.4623, 0.4695, 0.6698], ["O", 0.4745, 0.4543, 0.963], ["Be", 0.4464, 0.7977, 0.8807], ["Be", 0.4412, 0.5985, 0.8454], ["Be", 0.3056, 0.1935, 0.7295], ["O", 0.1658, 0.1949, 0.7189], ["O", 0.1399, 0.5333, 0.9105], ["O", 0.2266, 0.2092, 0.8284], ["Be", 0.0207, 0.6164, 0.8289], ["Be", 0.8911, 0.432, 0.7999], ["Be", 0.5081, 0.3886, 0.7541], ["O", 0.8609, 0.9162, 0.7663], ["Be", 0.0017, 0.9684, 0.8517], ["O", 0.0118, 0.997, 0.6695], ["O", 0.1522, 0.3785, 0.8608], ["Be", 0.5442, 0.3067, 0.8798], ["O", 0.5367, 0.1281, 0.7616], ["Be", 0.8987, 0.3133, 0.7426], ["O", 0.7043, 0.3735, 0.8633], ["Be", 0.3301, 0.9911, 0.9466], ["O", 0.6997, 0.6773, 0.7996], ["O", 0.8789, 0.2141, 0.6683], ["Be", 0.4476, 0.4526, 0.8972], ["O", 0.1496, 0.7701, 0.8206], ["Be", 0.3732, 0.6959, 0.7942], ["O", 0.3212, 0.9836, 0.9104], ["O", 0.8844, 0.7021, 0.6703], ["O", 0.0972, 0.6925, 0.7236], ["O", 0.4522, 0.9666, 0.6707], ["O", 0.8544, 0.369, 0.9175], ["O", 0.6499, 0.8636, 0.9612], ["Be", 0.9994, 0.4665, 0.9311], ["Be", 0.3095, 0.6159, 0.9244], ["O", 0.1757, 0.3783, 0.6673], ["O", 0.3922, 0.8019, 0.722], ["O", 0.4408, 0.7638, 0.9145], ["Be", 0.333, 0.4369, 0.9491], ["Be", 0.2633, 0.1472, 0.7999], ["O", 0.7731, 0.0207, 0.9085], ["O", 0.3064, 0.0346, 0.7194], ["O", 0.5007, 0.5181, 0.8649], ["Be", 0.4768, 0.3326, 0.6855], ["O", 0.5255, 0.9618, 0.8694], ["O", 0.3595, 0.1597, 0.9612], ["O", 0.6419, 0.4143, 0.7739], ["Be", 0.8489, 0.1061, 0.8425], ["Be", 0.5659, 0.637, 0.7812], ["Be", 0.7216, 0.2638, 0.8417], ["O", 0.9701, 0.2036, 0.8168], ["Be", 0.3831, 0.0269, 0.7493], ["O", 0.4424, 0.4869, 0.7677], ["O", 0.6466, 0.3493, 0.6719], ["Be", 0.015, 0.7807, 0.9448], ["Be", 0.2837, 0.777, 0.8368], ["Be", 0.7303, 0.361, 0.7028], ["O", 0.406, 0.8438, 0.8125], ["Be", 0.2961, 0.3531, 0.7767], ["O", 0.6616, 0.8567, 0.6714], ["Be", 0.7931, 0.6421, 0.7014], ["O", 0.3492, 0.6544, 0.9626], ["O", 0.9693, 0.8905, 0.8209], ["Be", 0.942, 0.5913, 0.7455], ["Be", 0.2919, 0.1136, 0.8473], ["O", 0.8659, 0.1736, 0.7653], ["O", 0.6463, 0.3178, 0.9611], ["O", 0.9961, 0.0412, 0.9614], ["O", 0.013, 0.5048, 0.6701], ["Be", 0.8409, 0.8356, 0.7973], ["Be", 0.7533, 0.8741, 0.7001], ["Be", 0.518, 0.8375, 0.7442], ["Be", 0.8122, 0.0118, 0.749], ["O", 0.1827, 0.3329, 0.9642], ["O", 0.8715, 0.0337, 0.7126], ["Be", 0.6275, 0.2692, 0.7811], ["Be", 0.3307, 0.505, 0.6847], ["O", 0.8562, 0.5467, 0.8159], ["O", 0.5016, 0.7288, 0.7687], ["Be", 0.1605, 0.3862, 0.8974], ["Be", 0.6461, 0.6686, 0.8634], ["Be", 0.3297, 0.0186, 0.6837], ["Be", 0.5025, 0.3202, 0.9458], ["O", 0.887, 0.6806, 0.7621], ["Be", 0.0746, 0.1922, 0.9458], ["O", 0.0581, 0.4919, 0.8146], ["Be", 0.1293, 0.6171, 0.8826], ["O", 0.1487, 0.3492, 0.7701], ["O", 0.7877, 0.1954, 0.8632], ["O", 0.1687, 0.8597, 0.9623], ["O", 0.2772, 0.7064, 0.8665], ["O", 0.5605, 0.759, 0.8531], ["O", 0.99, 0.6076, 0.8665], ["O", 0.9476, 0.4547, 0.7634], ["O", 0.4585, 0.9581, 0.962], ["O", 0.3625, 0.1726, 0.6683], ["O", 0.0268, 0.8963, 0.7194], ["O", 0.7141, 0.0078, 0.8201], ["Be", 0.6418, 0.1113, 0.7398], ["Be", 0.8782, 0.8073, 0.7438], ["Be", 0.3655, 0.5754, 0.7496], ["Be", 0.0259, 0.8653, 0.6827], ["O", 0.5065, 0.3583, 0.9101], ["O", 0.2478, 0.6228, 0.7668], ["Be", 0.7255, 0.254, 0.9385], ["Be", 0.2866, 0.8904, 0.7977], ["O", 0.752, 0.2413, 0.7195], ["Be", 0.9293, 0.1095, 0.8965], ["O", 0.3275, 0.4694, 0.9146], ["Be", 0.0991, 0.2305, 0.8427], ["Be", 0.01, 0.2225, 0.7835], ["Be", 0.8037, 0.5373, 0.8518], ["Be", 0.7675, 0.5797, 0.7878], ["Be", 0.9973, 0.5949, 0.6967], ["O", 0.1461, 0.9719, 0.8629], ["Be", 0.6723, 0.0631, 0.8891], ["Be", 0.1806, 0.481, 0.8339], ["O", 0.0172, 0.5146, 0.9634], ["O", 0.3135, 0.2191, 0.7687], ["O", 0.6521, 0.975, 0.7393], ["Be", 0.119, 0.8982, 0.8266], ["O", 0.2591, 0.878, 0.762], ["O", 0.4382, 0.1653, 0.8636], ["O", 0.1739, 0.8739, 0.6692], ["Be", 0.8632, 0.1729, 0.7029], ["Be", 0.1605, 0.3359, 0.7274], ["O", 0.7446, 0.2684, 0.8055], ["Be", 0.1567, 0.8787, 0.732], ["O", 0.7992, 0.1584, 0.961], ["Be", 0.7647, 0.2977, 0.8895], ["Be", 0.0324, 0.0528, 0.7082], ["O", 0.2784, 0.0228, 0.8121], ["O", 0.3561, 0.6671, 0.669]]}, "structure_after_r2scan": {"lattice_angstrom": [[9.228, 5.328, 0.0], [-9.228, 5.328, 0.0], [0.0, 0.0, 43.316]], "sites_fractional": [["Si", 0.0036, 0.5032, 0.6319], ["Si", 0.1697, 0.8407, 0.6316], ["Si", 0.0034, 0.0035, 0.6325], ["Si", 0.1705, 0.3406, 0.6307], ["Si", 0.3383, 0.6672, 0.6317], ["Si", 0.338, 0.1692, 0.6313], ["Si", 0.4966, 0.4971, 0.6329], ["Si", 0.6679, 0.8383, 0.6346], ["Si", 0.4941, 0.9948, 0.6335], ["Si", 0.6646, 0.3355, 0.6342], ["Si", 0.8412, 0.6727, 0.6327], ["Si", 0.8399, 0.1724, 0.6321], ["C", 0.1701, 0.6712, 0.619], ["C", 0.3354, 0.0025, 0.6169], ["C", 0.1698, 0.1709, 0.6187], ["C", 0.3369, 0.5031, 0.6165], ["C", 0.5024, 0.8353, 0.618], ["C", 0.5028, 0.336, 0.6174], ["C", 0.6686, 0.6684, 0.6209], ["C", 0.8357, 0.0029, 0.6188], ["C", 0.6658, 0.1667, 0.6209], ["C", 0.8344, 0.5013, 0.6194], ["C", 0.0025, 0.837, 0.617], ["C", 0.0025, 0.3381, 0.6165], ["Si", 0.1673, 0.6675, 0.5747], ["Si", 0.3337, 0.0002, 0.574], ["Si", 0.1671, 0.1672, 0.5746], ["Si", 0.3342, 0.5006, 0.5738], ["Si", 0.5007, 0.8339, 0.5746], ["Si", 0.5007, 0.3339, 0.5743], ["Si", 0.6668, 0.6669, 0.5755], ["Si", 0.8335, 0.0001, 0.5749], ["Si", 0.6658, 0.1662, 0.5755], ["Si", 0.833, 0.4998, 0.5749], ["Si", 0.0003, 0.8339, 0.5741], ["Si", 0.0004, 0.3342, 0.5738], ["C", 0.1667, 0.5, 0.5601], ["C", 0.3333, 0.8333, 0.5601], ["C", 0.1667, 1.0, 0.5601], ["C", 0.3333, 0.3333, 0.5601], ["C", 0.5, 0.6667, 0.5601], ["C", 0.5, 0.1667, 0.5601], ["C", 0.6667, 0.5, 0.5601], ["C", 0.8333, 0.8333, 0.5601], ["C", 0.6667, 1.0, 0.5601], ["C", 0.8333, 0.3333, 0.5601], ["C", 0.0, 0.6667, 0.5601], ["C", 0.0, 0.1667, 0.5601], ["Si", 0.1667, 0.5, 0.5164], ["Si", 0.3333, 0.8333, 0.5164], ["Si", 0.1667, 1.0, 0.5164], ["Si", 0.3333, 0.3333, 0.5164], ["Si", 0.5, 0.6667, 0.5164], ["Si", 0.5, 0.1667, 0.5164], ["Si", 0.6667, 0.5, 0.5164], ["Si", 0.8333, 0.8333, 0.5164], ["Si", 0.6667, 1.0, 0.5164], ["Si", 0.8333, 0.3333, 0.5164], ["Si", 0.0, 0.6667, 0.5164], ["Si", 0.0, 0.1667, 0.5164], ["C", 0.1667, 0.6667, 0.5018], ["C", 0.3333, 0.0, 0.5018], ["C", 0.1667, 0.1667, 0.5018], ["C", 0.3333, 0.5, 0.5018], ["C", 0.5, 0.8333, 0.5018], ["C", 0.5, 0.3333, 0.5018], ["C", 0.6667, 0.6667, 0.5018], ["C", 0.8333, 0.0, 0.5018], ["C", 0.6667, 0.1667, 0.5018], ["C", 0.8333, 0.5, 0.5018], ["C", 0.0, 0.8333, 0.5018], ["C", 0.0, 0.3333, 0.5018], ["Si", 0.1667, 0.6667, 0.4583], ["Si", 0.3333, 0.0, 0.4583], ["Si", 0.1667, 0.1667, 0.4583], ["Si", 0.3333, 0.5, 0.4583], ["Si", 0.5, 0.8333, 0.4583], ["Si", 0.5, 0.3333, 0.4583], ["Si", 0.6667, 0.6667, 0.4583], ["Si", 0.8333, 0.0, 0.4583], ["Si", 0.6667, 0.1667, 0.4583], ["Si", 0.8333, 0.5, 0.4583], ["Si", 0.0, 0.8333, 0.4583], ["Si", 0.0, 0.3333, 0.4583], ["C", 1.0, 0.5, 0.4439], ["C", 0.1667, 0.8333, 0.4439], ["C", 0.0, 0.0, 0.4439], ["C", 0.1667, 0.3333, 0.4439], ["C", 0.3333, 0.6667, 0.4439], ["C", 0.3333, 0.1667, 0.4439], ["C", 0.5, 0.5, 0.4439], ["C", 0.6667, 0.8333, 0.4439], ["C", 0.5, 1.0, 0.4439], ["C", 0.6667, 0.3333, 0.4439], ["C", 0.8333, 0.6667, 0.4439], ["C", 0.8333, 0.1667, 0.4439], ["Si", 1.0, 0.5, 0.4001], ["Si", 0.1667, 0.8333, 0.4001], ["Si", 0.0, 0.0, 0.4001], ["Si", 0.1667, 0.3333, 0.4001], ["Si", 0.3333, 0.6667, 0.4001], ["Si", 0.3333, 0.1667, 0.4001], ["Si", 0.5, 0.5, 0.4001], ["Si", 0.6667, 0.8333, 0.4001], ["Si", 0.5, 1.0, 0.4001], ["Si", 0.6667, 0.3333, 0.4001], ["Si", 0.8333, 0.6667, 0.4001], ["Si", 0.8333, 0.1667, 0.4001], ["C", 0.1667, 0.6667, 0.3856], ["C", 0.3333, 0.0, 0.3856], ["C", 0.1667, 0.1667, 0.3856], ["C", 0.3333, 0.5, 0.3856], ["C", 0.5, 0.8333, 0.3856], ["C", 0.5, 0.3333, 0.3856], ["C", 0.6667, 0.6667, 0.3856], ["C", 0.8333, 0.0, 0.3856], ["C", 0.6667, 0.1667, 0.3856], ["C", 0.8333, 0.5, 0.3856], ["C", 0.0, 0.8333, 0.3856], ["C", 0.0, 0.3333, 0.3856], ["H", 0.1667, 0.6667, 0.3609], ["H", 0.3333, 0.0, 0.3609], ["H", 0.1667, 0.1667, 0.3609], ["H", 0.3333, 0.5, 0.3609], ["H", 0.5, 0.8333, 0.3609], ["H", 0.5, 0.3333, 0.3609], ["H", 0.6667, 0.6667, 0.3609], ["H", 0.8333, 0.0, 0.3609], ["H", 0.6667, 0.1667, 0.3609], ["H", 0.8333, 0.5, 0.3609], ["H", 0.0, 0.8333, 0.3609], ["H", 0.0, 0.3333, 0.3609], ["Si", 0.9996, 0.5, 0.0], ["Si", 0.1636, 0.8348, 0.0008], ["Si", 0.9971, 0.004, 0.9991], ["Si", 0.1657, 0.3296, 0.0026], ["Si", 0.3296, 0.6595, 0.0008], ["Si", 0.3356, 0.1623, 0.9997], ["Si", 0.4968, 0.4913, 0.0007], ["Si", 0.6613, 0.8339, 0.9994], ["Si", 0.4899, 0.9894, 0.0001], ["Si", 0.6629, 0.3292, 0.9998], ["Si", 0.8368, 0.6687, 0.9981], ["Si", 0.824, 0.1635, 0.9995], ["C", 0.1658, 0.667, 0.0144], ["C", 0.3306, 0.997, 0.0154], ["C", 0.1677, 0.1637, 0.0146], ["C", 0.3319, 0.4961, 0.0155], ["C", 0.4953, 0.8277, 0.0152], ["C", 0.4992, 0.3293, 0.0154], ["C", 0.6646, 0.6651, 0.0118], ["C", 0.8289, 0.9989, 0.0141], ["C", 0.6591, 0.1612, 0.0142], ["C", 0.8306, 0.498, 0.0136], ["C", 0.9977, 0.8361, 0.0144], ["C", 0.9959, 0.3292, 0.0139], ["Si", 0.1668, 0.6672, 0.058], ["Si", 0.3329, 0.9996, 0.0584], ["Si", 0.1671, 0.1654, 0.0581], ["Si", 0.3334, 0.4995, 0.0586], ["Si", 0.4991, 0.8324, 0.0583], ["Si", 0.4999, 0.3323, 0.0584], ["Si", 0.6665, 0.6665, 0.0571], ["Si", 0.8324, 0.9997, 0.0578], ["Si", 0.665, 0.1654, 0.0578], ["Si", 0.8326, 0.4997, 0.0574], ["Si", 0.9995, 0.8342, 0.0578], ["Si", 0.9986, 0.3321, 0.0579], ["C", 0.1667, 0.5, 0.0725], ["C", 0.3333, 0.8333, 0.0725], ["C", 0.1667, 1.0, 0.0725], ["C", 0.3333, 0.3333, 0.0725], ["C", 0.5, 0.6667, 0.0725], ["C", 0.5, 0.1667, 0.0725], ["C", 0.6667, 0.5, 0.0725], ["C", 0.8333, 0.8333, 0.0725], ["C", 0.6667, 1.0, 0.0725], ["C", 0.8333, 0.3333, 0.0725], ["C", 0.0, 0.6667, 0.0725], ["C", 0.0, 0.1667, 0.0725], ["Si", 0.1667, 0.5, 0.1163], ["Si", 0.3333, 0.8333, 0.1163], ["Si", 0.1667, 1.0, 0.1163], ["Si", 0.3333, 0.3333, 0.1163], ["Si", 0.5, 0.6667, 0.1163], ["Si", 0.5, 0.1667, 0.1163], ["Si", 0.6667, 0.5, 0.1163], ["Si", 0.8333, 0.8333, 0.1163], ["Si", 0.6667, 1.0, 0.1163], ["Si", 0.8333, 0.3333, 0.1163], ["Si", 0.0, 0.6667, 0.1163], ["Si", 0.0, 0.1667, 0.1163], ["C", 0.1667, 0.6667, 0.1308], ["C", 0.3333, 0.0, 0.1308], ["C", 0.1667, 0.1667, 0.1308], ["C", 0.3333, 0.5, 0.1308], ["C", 0.5, 0.8333, 0.1308], ["C", 0.5, 0.3333, 0.1308], ["C", 0.6667, 0.6667, 0.1308], ["C", 0.8333, 0.0, 0.1308], ["C", 0.6667, 0.1667, 0.1308], ["C", 0.8333, 0.5, 0.1308], ["C", 0.0, 0.8333, 0.1308], ["C", 0.0, 0.3333, 0.1308], ["Si", 0.1667, 0.6667, 0.1744], ["Si", 0.3333, 0.0, 0.1744], ["Si", 0.1667, 0.1667, 0.1744], ["Si", 0.3333, 0.5, 0.1744], ["Si", 0.5, 0.8333, 0.1744], ["Si", 0.5, 0.3333, 0.1744], ["Si", 0.6667, 0.6667, 0.1744], ["Si", 0.8333, 0.0, 0.1744], ["Si", 0.6667, 0.1667, 0.1744], ["Si", 0.8333, 0.5, 0.1744], ["Si", 0.0, 0.8333, 0.1744], ["Si", 0.0, 0.3333, 0.1744], ["C", 1.0, 0.5, 0.1888], ["C", 0.1667, 0.8333, 0.1888], ["C", 0.0, 0.0, 0.1888], ["C", 0.1667, 0.3333, 0.1888], ["C", 0.3333, 0.6667, 0.1888], ["C", 0.3333, 0.1667, 0.1888], ["C", 0.5, 0.5, 0.1888], ["C", 0.6667, 0.8333, 0.1888], ["C", 0.5, 1.0, 0.1888], ["C", 0.6667, 0.3333, 0.1888], ["C", 0.8333, 0.6667, 0.1888], ["C", 0.8333, 0.1667, 0.1888], ["Si", 1.0, 0.5, 0.2325], ["Si", 0.1667, 0.8333, 0.2325], ["Si", 0.0, 0.0, 0.2325], ["Si", 0.1667, 0.3333, 0.2325], ["Si", 0.3333, 0.6667, 0.2325], ["Si", 0.3333, 0.1667, 0.2325], ["Si", 0.5, 0.5, 0.2325], ["Si", 0.6667, 0.8333, 0.2325], ["Si", 0.5, 1.0, 0.2325], ["Si", 0.6667, 0.3333, 0.2325], ["Si", 0.8333, 0.6667, 0.2325], ["Si", 0.8333, 0.1667, 0.2325], ["C", 0.1667, 0.6667, 0.2471], ["C", 0.3333, 0.0, 0.2471], ["C", 0.1667, 0.1667, 0.2471], ["C", 0.3333, 0.5, 0.2471], ["C", 0.5, 0.8333, 0.2471], ["C", 0.5, 0.3333, 0.2471], ["C", 0.6667, 0.6667, 0.2471], ["C", 0.8333, 0.0, 0.2471], ["C", 0.6667, 0.1667, 0.2471], ["C", 0.8333, 0.5, 0.2471], ["C", 0.0, 0.8333, 0.2471], ["C", 0.0, 0.3333, 0.2471], ["H", 0.1667, 0.6667, 0.2718], ["H", 0.3333, 0.0, 0.2718], ["H", 0.1667, 0.1667, 0.2718], ["H", 0.3333, 0.5, 0.2718], ["H", 0.5, 0.8333, 0.2718], ["H", 0.5, 0.3333, 0.2718], ["H", 0.6667, 0.6667, 0.2718], ["H", 0.8333, 0.0, 0.2718], ["H", 0.6667, 0.1667, 0.2718], ["H", 0.8333, 0.5, 0.2718], ["H", 0.0, 0.8333, 0.2718], ["H", 0.0, 0.3333, 0.2718], ["Be", 0.9258, 0.6867, 0.8856], ["Be", 0.4788, 0.8153, 0.9486], ["O", 0.0069, 0.3146, 0.7166], ["O", 0.3314, 0.5563, 0.8193], ["O", 0.8661, 0.6891, 0.9615], ["O", 0.785, 0.6535, 0.8687], ["O", 0.745, 0.7294, 0.7169], ["Be", 0.7579, 0.0052, 0.9445], ["O", 0.4672, 0.3133, 0.7213], ["Be", 0.4184, 0.8095, 0.6879], ["Be", 0.0286, 0.3575, 0.6812], ["O", 0.6173, 0.155, 0.908], ["Be", 0.5648, 0.8942, 0.8369], ["O", 0.0263, 0.7889, 0.9101], ["O", 0.298, 0.4809, 0.7198], ["Be", 0.1691, 0.9128, 0.8964], ["Be", 0.4554, 0.0528, 0.8894], ["O", 0.8349, 0.5136, 0.7128], ["O", 0.0576, 0.222, 0.9133], ["Be", 0.1055, 0.4776, 0.779], ["Be", 0.7875, 0.1309, 0.7997], ["Be", 0.2443, 0.7222, 0.7426], ["O", 0.9548, 0.0641, 0.8637], ["O", 0.4615, 0.4641, 0.6703], ["O", 0.4733, 0.4505, 0.9633], ["Be", 0.4424, 0.7896, 0.8814], ["Be", 0.4379, 0.5877, 0.8458], ["Be", 0.3017, 0.1816, 0.73], ["O", 0.163, 0.1841, 0.7191], ["O", 0.1372, 0.5252, 0.9112], ["O", 0.2209, 0.1944, 0.8292], ["Be", 0.016, 0.6029, 0.8296], ["Be", 0.8869, 0.4192, 0.8002], ["Be", 0.5114, 0.3829, 0.7537], ["O", 0.8588, 0.9041, 0.7669], ["Be", 0.9985, 0.9572, 0.852], ["O", 0.0092, 0.9888, 0.6699], ["O", 0.1493, 0.3678, 0.8614], ["Be", 0.54, 0.2969, 0.8805], ["O", 0.5341, 0.115, 0.7617], ["Be", 0.8966, 0.3018, 0.7431], ["O", 0.6993, 0.3618, 0.8637], ["Be", 0.3274, 0.9854, 0.9473], ["O", 0.6959, 0.6636, 0.8002], ["O", 0.8775, 0.2059, 0.6687], ["Be", 0.444, 0.4431, 0.8976], ["O", 0.1446, 0.756, 0.8209], ["Be", 0.37, 0.6843, 0.7946], ["O", 0.3173, 0.9743, 0.911], ["O", 0.8812, 0.6947, 0.6705], ["O", 0.0948, 0.6807, 0.7242], ["O", 0.4502, 0.9606, 0.6712], ["O", 0.851, 0.3634, 0.9179], ["O", 0.6469, 0.8596, 0.9617], ["Be", 0.9961, 0.4603, 0.9316], ["Be", 0.3073, 0.61, 0.9252], ["O", 0.174, 0.3718, 0.6678], ["O", 0.3907, 0.7932, 0.7227], ["O", 0.4376, 0.7579, 0.9151], ["Be", 0.3316, 0.4317, 0.9495], ["Be", 0.2567, 0.1315, 0.8007], ["O", 0.7704, 0.0135, 0.9092], ["O", 0.3036, 0.024, 0.7198], ["O", 0.4961, 0.5055, 0.865], ["Be", 0.4741, 0.3254, 0.6858], ["O", 0.523, 0.9528, 0.8698], ["O", 0.3586, 0.1553, 0.9617], ["O", 0.6404, 0.402, 0.774], ["Be", 0.8459, 0.0955, 0.8432], ["Be", 0.5612, 0.6227, 0.782], ["Be", 0.7175, 0.252, 0.8421], ["O", 0.968, 0.1933, 0.8174], ["Be", 0.3799, 0.0152, 0.7496], ["O", 0.439, 0.4717, 0.7685], ["O", 0.6453, 0.3428, 0.6723], ["Be", 0.012, 0.7743, 0.9456], ["Be", 0.2793, 0.7641, 0.837], ["Be", 0.7289, 0.3504, 0.7029], ["O", 0.4017, 0.8316, 0.8127], ["Be", 0.2916, 0.3372, 0.7769], ["O", 0.661, 0.8505, 0.6718], ["Be", 0.789, 0.6308, 0.7012], ["O", 0.3471, 0.6497, 0.9631], ["O", 0.966, 0.8779, 0.8213], ["Be", 0.9384, 0.5793, 0.7461], ["Be", 0.2872, 0.1006, 0.8481], ["O", 0.8645, 0.1622, 0.7658], ["O", 0.6448, 0.3139, 0.9615], ["O", 0.9941, 0.0362, 0.9618], ["O", 0.0102, 0.4959, 0.6705], ["Be", 0.8384, 0.8219, 0.7977], ["Be", 0.751, 0.8634, 0.7004], ["Be", 0.5165, 0.8244, 0.7445], ["Be", 0.8111, 0.0001, 0.7496], ["O", 0.181, 0.3284, 0.9644], ["O", 0.8698, 0.0235, 0.7132], ["Be", 0.6244, 0.2562, 0.7813], ["Be", 0.3292, 0.4981, 0.685], ["O", 0.8519, 0.5337, 0.8164], ["O", 0.4982, 0.7146, 0.769], ["Be", 0.1583, 0.3779, 0.898], ["Be", 0.6422, 0.6562, 0.8635], ["Be", 0.3273, 0.0116, 0.6838], ["Be", 0.5003, 0.3144, 0.9465], ["O", 0.8852, 0.6695, 0.7629], ["Be", 0.0748, 0.1861, 0.9462], ["O", 0.0543, 0.4793, 0.8151], ["Be", 0.1262, 0.6069, 0.883], ["O", 0.1463, 0.3384, 0.7708], ["O", 0.7857, 0.1862, 0.8638], ["O", 0.1657, 0.8565, 0.9628], ["O", 0.2741, 0.6969, 0.867], ["O", 0.5567, 0.7477, 0.8538], ["O", 0.9863, 0.5954, 0.8671], ["O", 0.9446, 0.4432, 0.7638], ["O", 0.4549, 0.9524, 0.9625], ["O", 0.3608, 0.1663, 0.6688], ["O", 0.0236, 0.8848, 0.7197], ["O", 0.7116, 0.9964, 0.8206], ["Be", 0.6384, 0.0979, 0.7397], ["Be", 0.8747, 0.7949, 0.7442], ["Be", 0.3614, 0.5612, 0.7503], ["Be", 0.023, 0.8562, 0.6827], ["O", 0.503, 0.3497, 0.9106], ["O", 0.2447, 0.6117, 0.7673], ["Be", 0.7232, 0.2487, 0.9394], ["Be", 0.2827, 0.8777, 0.798], ["O", 0.7491, 0.2297, 0.7199], ["Be", 0.9264, 0.1002, 0.8971], ["O", 0.3259, 0.463, 0.9149], ["Be", 0.0958, 0.219, 0.8433], ["Be", 0.0081, 0.2108, 0.7841], ["Be", 0.7981, 0.5248, 0.8521], ["Be", 0.7645, 0.5672, 0.7882], ["Be", 0.9955, 0.5832, 0.6975], ["O", 0.1419, 0.9582, 0.8634], ["Be", 0.6692, 0.0542, 0.8898], ["Be", 0.177, 0.4683, 0.8341], ["O", 0.0141, 0.5098, 0.9637], ["O", 0.3027, 0.2003, 0.7692], ["O", 0.6504, 0.9625, 0.7402], ["Be", 0.115, 0.8843, 0.8272], ["O", 0.2549, 0.867, 0.7623], ["O", 0.4328, 0.1551, 0.8645], ["O", 0.1717, 0.8672, 0.6696], ["Be", 0.8616, 0.1621, 0.703], ["Be", 0.1586, 0.3255, 0.727], ["O", 0.7411, 0.256, 0.8059], ["Be", 0.1535, 0.8674, 0.732], ["O", 0.7967, 0.1547, 0.9613], ["Be", 0.7612, 0.2888, 0.8901], ["Be", 0.0299, 0.0426, 0.7082], ["O", 0.2748, 0.009, 0.8129], ["O", 0.3543, 0.6611, 0.6696]]}, "definitions": "The barrier for holes is the channel's valence edge less the insulator's, and that for electrons is the insulator's conduction edge less the channel's. By our own rule, the glass's valence edge passes over one filled level for every 20 anions, which in oxides usually puts it 0.2 to 0.7 eV under the highest, and with nitrogen can put it further. Its conduction edge passes over up to as many empty levels that are spread over fewer than ten atoms.", "run_times": ["r²SCAN and HSE06 on the channel's crystal (8 atoms): 8 s on 16 vCPUs (Intel Xeon).", "melt, quench and vibrations of the glass with PET-MAD, 6 runs (152 atoms): 3,662 to 5,825 s each on 4 vCPUs (AMD EPYC).", "r²SCAN relaxation of the glass in the DFT code, 6 runs (152 atoms): 61 to 230 s each on 16 vCPUs (AMD EPYC, Intel Xeon).", "levels of the glass in the DFT code, once with HSE06 and twice with dielectric-dependent PBE0, 6 runs (152 atoms): 126 to 235 s each on 16 vCPUs (AMD EPYC, Intel Xeon).", "melt and quench of the insulator on the channel with PET-MAD, 10 runs (322 atoms): 1,888 to 2,488 s each on 16 vCPUs (AMD EPYC).", "r²SCAN relaxation of the stack in the DFT code, 10 runs (418 atoms): 136 to 324 s each on 16 vCPUs (AMD EPYC)."]}